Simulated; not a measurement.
{"material": "amorphous SiO₂ on InAs", "family": "amorphous insulators on silicon, germanium and other cubic channels", "design": {"channel": "InAs", "host": "Si", "guest": "Si", "share": 0.4, "nitrogen": 0}, "what": "one periodic stack of amorphous SiO₂ and InAs(001), with two interfaces", "formula": "In48As40O126Si57", "method": "A stack is periodic, with two abrupt interfaces on InAs(001), and has no native oxide, interlayer, hydrogen or fixed charge. Both of the channel's faces end in In. The insulator has just enough extra anions to take the electrons of the faces' cut bonds. The insulator was melted and quenched between the faces by the learned potential PET-MAD, with every mass set to 25 u, under restraints that keep the channel whole, its back bonds free of anions, the anions apart and the film unpolarised. Then r²SCAN relaxed it for up to about eight steps at one k-point, with the channel's inner planes held, and lined up the two sides by the potentials at their atoms. The insulator's edges are medians over 6 cells of the glass alone, which PET-MAD quenched and r²SCAN relaxed. They are from PBE0 with 1/ε∞ of exact exchange, in one snapshot of PET-MAD's zero-point and 300 K vibrations. The channel's edges are HSE06's at r²SCAN's lattice, with the valence edge raised as spin–orbit coupling raises r²SCAN's. The code is our DFT code, but for the channel's lattice and spin–orbit shift and the glass's ε∞, which are VASP's.", "check_against_measurements": {"summary": "This method failed its check, against internal photoemission from one group on 12 channels and photoemission from seven groups on silicon. Between channels, a change in the insulator's conduction edge over the channel's valence edge was 0.68 eV off (root mean square), where 0.5 was allowed and predicting no change gives 0.70. A change of insulator was 0.69 eV off for electrons, against 0.64, and 0.87 for holes, against 0.92. Without silica, both were about twice as far off as predicting no change. Against internal photoemission, the conduction edges of insulators other than silica lay 0.5 eV too low on silicon, on average, and 0.5 eV too high on germanium. Barriers for holes were 0.7 eV too high on average, and Al₂O₃'s and HfO₂'s on silicon 0.9 to 2.3 eV too high. Nine of the alloy channels weren't compared, SiGe among them. The channel's gap, which the barrier for electrons subtracts, is unchecked, as are the density, the permittivity and the bonds.", "properties": {}}, "caveats": ["The potential feels no long-range field, and it sets where the ions near the interface end up, and so the interface's dipole. Melting eight pairs again in r²SCAN moved their mean barriers by up to 0.7 eV, and the standard errors leave that out.", "A stack has a gap if r²SCAN gives it over 0.3 eV at its one k-point. The others are averaged in, and the mean is unsound if they are the majority.", "By our own rule, a cell is partly crystallised if its cations' strongest Bragg peak is over half a perfect crystal's. Glassy ones have 0.15 to 0.4 of it, and some lie between.", "The hybrid's gaps of these glasses can miss those of real films by about 2 eV either way. Silica's is 9.9 eV against a measured 8.9 (Afanas'ev and Stesmans, 2000)."], "this_stack": {"electron_barrier_ev": 4.715, "hole_barrier_ev": 4.878, "r2scan_gap_at_one_k_point_ev": 1.336}, "mean_of_all_stacks": {"electron_barrier_ev": 5.046, "hole_barrier_ev": 4.548, "percent_with_a_gap": 100.0}, "partly_crystallised": false, "strongest_bragg_peak_of_the_cations": 0.208, "mean_atom_of_the_channel_faces": {"bonds_to_insulator_anions": 2.312, "bonds_to_insulator_cations": 0.25, "bonds_along_the_face": 0.0, "share_with_under_four_bonds": 0.0}, "largest_force_left_ev_angstrom": 0.138, "quench_ps": 13.8, "structure_from_learned_potential": {"lattice_angstrom": [[12.219, 0.0, 0.0], [0.0, 12.219, 0.0], [0.0, 0.0, 34.374]], "sites_fractional": [["In", 0.9843, 0.9648, 0.4466], ["In", 0.2721, 0.278, 0.4388], ["In", 0.986, 0.4983, 0.4419], ["In", 0.1967, 0.7315, 0.4568], ["In", 0.5416, 0.0288, 0.4366], ["In", 0.7669, 0.2661, 0.4294], ["In", 0.4929, 0.5202, 0.4249], ["In", 0.7488, 0.7828, 0.4508], ["As", 0.1248, 0.3836, 0.3986], ["As", 0.3767, 0.1248, 0.4005], ["As", 0.1202, 0.8615, 0.3999], ["As", 0.3583, 0.6561, 0.3981], ["As", 0.6244, 0.3789, 0.3906], ["As", 0.8938, 0.1213, 0.399], ["As", 0.6332, 0.8781, 0.3959], ["As", 0.8586, 0.634, 0.4042], ["In", 0.0063, 0.2534, 0.3543], ["In", 0.2469, 0.9937, 0.3569], ["In", 0.9936, 0.7442, 0.3557], ["In", 0.255, 0.5087, 0.355], ["In", 0.4961, 0.2449, 0.3528], ["In", 0.7594, 0.0081, 0.3542], ["In", 0.5006, 0.7547, 0.3538], ["In", 0.756, 0.5078, 0.3534], ["As", 0.125, 0.125, 0.311], ["As", 0.375, 0.375, 0.311], ["As", 0.125, 0.625, 0.311], ["As", 0.375, 0.875, 0.311], ["As", 0.625, 0.125, 0.311], ["As", 0.875, 0.375, 0.311], ["As", 0.625, 0.625, 0.311], ["As", 0.875, 0.875, 0.311], ["In", 0.0, 0.0, 0.2666], ["In", 0.25, 0.25, 0.2666], ["In", 0.0, 0.5, 0.2666], ["In", 0.25, 0.75, 0.2666], ["In", 0.5, 0.0, 0.2666], ["In", 0.75, 0.25, 0.2666], ["In", 0.5, 0.5, 0.2666], ["In", 0.75, 0.75, 0.2666], ["As", 0.125, 0.375, 0.2222], ["As", 0.375, 0.125, 0.2222], ["As", 0.125, 0.875, 0.2222], ["As", 0.375, 0.625, 0.2222], ["As", 0.625, 0.375, 0.2222], ["As", 0.875, 0.125, 0.2222], ["As", 0.625, 0.875, 0.2222], ["As", 0.875, 0.625, 0.2222], ["In", 0.0, 0.25, 0.1777], ["In", 0.25, 0.0, 0.1777], ["In", 0.0, 0.75, 0.1777], ["In", 0.25, 0.5, 0.1777], ["In", 0.5, 0.25, 0.1777], ["In", 0.75, 0.0, 0.1777], ["In", 0.5, 0.75, 0.1777], ["In", 0.75, 0.5, 0.1777], ["As", 0.125, 0.125, 0.1333], ["As", 0.375, 0.375, 0.1333], ["As", 0.125, 0.625, 0.1333], ["As", 0.375, 0.875, 0.1333], ["As", 0.625, 0.125, 0.1333], ["As", 0.875, 0.375, 0.1333], ["As", 0.625, 0.625, 0.1333], ["As", 0.875, 0.875, 0.1333], ["In", 0.0078, 0.9935, 0.0906], ["In", 0.2447, 0.2648, 0.086], ["In", 0.0017, 0.5009, 0.0893], ["In", 0.2556, 0.7485, 0.0864], ["In", 0.5007, 0.0004, 0.0903], ["In", 0.7557, 0.2453, 0.0886], ["In", 0.4981, 0.4979, 0.0888], ["In", 0.736, 0.7639, 0.0893], ["As", 0.1329, 0.4047, 0.0384], ["As", 0.384, 0.1357, 0.0481], ["As", 0.1275, 0.8763, 0.0413], ["As", 0.391, 0.6292, 0.0406], ["As", 0.6169, 0.3617, 0.047], ["As", 0.9024, 0.1307, 0.0468], ["As", 0.6142, 0.8828, 0.0423], ["As", 0.8713, 0.634, 0.051], ["In", 0.0127, 0.2663, 0.9989], ["In", 0.2523, 0.023, 0.005], ["In", 0.9779, 0.7657, 0.0033], ["In", 0.2658, 0.5319, 0.9892], ["In", 0.5378, 0.2024, 0.9979], ["In", 0.7638, 0.0106, 0.0087], ["In", 0.5396, 0.7074, 0.9904], ["In", 0.7566, 0.492, 0.0137], ["O", 0.9558, 0.3266, 0.7068], ["O", 0.1265, 0.8358, 0.496], ["O", 0.6831, 0.8865, 0.6347], ["O", 0.8352, 0.4711, 0.5366], ["O", 0.4271, 0.9865, 0.7336], ["O", 0.047, 0.9961, 0.805], ["O", 0.4277, 0.8351, 0.5333], ["O", 0.3784, 0.6491, 0.8868], ["Si", 0.5258, 0.1254, 0.5697], ["O", 0.4354, 0.334, 0.8181], ["O", 0.2854, 0.9799, 0.5001], ["O", 0.7843, 0.4834, 0.6116], ["O", 0.891, 0.4696, 0.8295], ["Si", 0.7656, 0.8213, 0.9528], ["Si", 0.4038, 0.3469, 0.5712], ["O", 0.6291, 0.5188, 0.8932], ["O", 0.2431, 0.882, 0.6114], ["O", 0.2073, 0.9537, 0.7499], ["O", 0.2696, 0.0415, 0.8561], ["O", 0.0829, 0.0456, 0.4845], ["O", 0.4405, 0.763, 0.9479], ["O", 0.8639, 0.9961, 0.8492], ["O", 0.6305, 0.0413, 0.7519], ["Si", 0.7953, 0.5977, 0.7259], ["Si", 0.7348, 0.2587, 0.834], ["O", 0.6179, 0.5345, 0.9729], ["O", 0.4496, 0.9716, 0.8235], ["O", 0.7916, 0.1947, 0.7259], ["O", 0.6771, 0.0573, 0.89], ["Si", 0.7759, 0.2714, 0.9614], ["O", 0.0045, 0.8717, 0.7449], ["Si", 0.2009, 0.3056, 0.5287], ["Si", 0.1679, 0.5637, 0.5131], ["O", 0.4207, 0.0554, 0.554], ["Si", 0.5815, 0.925, 0.6075], ["Si", 0.5442, 0.878, 0.821], ["O", 0.2195, 0.6244, 0.9416], ["Si", 0.55, 0.9377, 0.7408], ["Si", 0.6779, 0.1284, 0.7201], ["Si", 0.1052, 0.63, 0.6804], ["O", 0.8292, 0.5457, 0.6839], ["O", 0.8505, 0.2032, 0.9315], ["Si", 0.7965, 0.4564, 0.7986], ["Si", 0.0095, 0.1115, 0.6353], ["O", 0.4696, 0.3522, 0.6759], ["O", 0.4585, 0.6103, 0.7006], ["O", 0.4413, 0.3466, 0.8959], ["Si", 0.2057, 0.9744, 0.8901], ["O", 0.3068, 0.9059, 0.6812], ["Si", 0.434, 0.6667, 0.8451], ["O", 0.7127, 0.1801, 0.988], ["O", 0.5145, 0.9643, 0.4942], ["O", 0.9469, 0.6025, 0.5847], ["Si", 0.2084, 0.6869, 0.8166], ["Si", 0.1183, 0.9075, 0.5967], ["O", 0.1639, 0.3072, 0.7105], ["O", 0.395, 0.2972, 0.7446], ["O", 0.2649, 0.4696, 0.8918], ["O", 0.0175, 0.7289, 0.6884], ["O", 0.5047, 0.2676, 0.4909], ["O", 0.6122, 0.8811, 0.5636], ["O", 0.0905, 0.251, 0.5442], ["Si", 0.682, 0.4901, 0.935], ["O", 0.9576, 0.5876, 0.8865], ["O", 0.3355, 0.1559, 0.7982], ["Si", 0.5597, 0.8477, 0.5217], ["Si", 0.3398, 0.6244, 0.6786], ["O", 0.6205, 0.1356, 0.5364], ["O", 0.3414, 0.6987, 0.8131], ["O", 0.1152, 0.622, 0.6332], ["Si", 0.9376, 0.2404, 0.8965], ["O", 0.2249, 0.6617, 0.6996], ["O", 0.5468, 0.8486, 0.7751], ["O", 0.6566, 0.1448, 0.4594], ["O", 0.1738, 0.4311, 0.5154], ["O", 0.8833, 0.2612, 0.5335], ["O", 0.8252, 0.5035, 0.757], ["O", 0.6145, 0.3357, 0.8515], ["O", 0.4644, 0.1562, 0.8591], ["O", 0.7008, 0.7329, 0.9775], ["O", 0.8539, 0.3517, 0.9882], ["Si", 0.8845, 0.4872, 0.581], ["Si", 0.3456, 0.2862, 0.7879], ["O", 0.0573, 0.7906, 0.5904], ["O", 0.495, 0.938, 0.9083], ["O", 0.2881, 0.2843, 0.6508], ["Si", 0.6219, 0.2119, 0.4986], ["O", 0.4941, 0.5486, 0.8354], ["O", 0.0694, 0.5943, 0.4812], ["O", 0.9794, 0.66, 0.9583], ["O", 0.5614, 0.4867, 0.4778], ["O", 0.0923, 0.453, 0.841], ["O", 0.5782, 0.0586, 0.6054], ["O", 0.1814, 0.6592, 0.8623], ["Si", 0.3663, 0.3903, 0.6509], ["Si", 0.7149, 0.919, 0.6792], ["O", 0.3569, 0.7174, 0.6454], ["O", 0.4093, 0.4242, 0.6085], ["O", 0.2849, 0.8761, 0.9047], ["O", 0.837, 0.8721, 0.6914], ["Si", 0.1439, 0.4539, 0.7981], ["O", 0.0813, 0.9461, 0.8752], ["Si", 0.997, 0.0227, 0.8491], ["O", 0.3084, 0.5003, 0.6662], ["O", 0.6645, 0.6224, 0.7261], ["O", 0.0014, 0.1466, 0.8682], ["Si", 0.8616, 0.2484, 0.6903], ["Si", 0.5956, 0.0131, 0.9242], ["O", 0.8244, 0.7547, 0.9166], ["O", 0.4617, 0.8885, 0.6234], ["O", 0.6911, 0.356, 0.9394], ["O", 0.8605, 0.7068, 0.7377], ["O", 0.1436, 0.6114, 0.5565], ["O", 0.8547, 0.8922, 0.4702], ["Si", 0.4708, 0.3985, 0.4905], ["O", 0.2509, 0.2617, 0.9151], ["Si", 0.3951, 0.8793, 0.9342], ["O", 0.1326, 0.9726, 0.5561], ["O", 0.7819, 0.3329, 0.6658], ["O", 0.1794, 0.5802, 0.7899], ["O", 0.4885, 0.2475, 0.5795], ["Si", 0.504, 0.3238, 0.7196], ["O", 0.828, 0.2613, 0.8649], ["O", 0.3475, 0.407, 0.9613], ["O", 0.7065, 0.314, 0.5005], ["Si", 0.2109, 0.216, 0.6803], ["Si", 0.3791, 0.0783, 0.834], ["Si", 0.3429, 0.8493, 0.6404], ["Si", 0.7327, 0.0254, 0.849], ["Si", 0.2561, 0.6037, 0.8976], ["Si", 0.1683, 0.1833, 0.9391], ["O", 0.1802, 0.1753, 0.9862], ["O", 0.2723, 0.622, 0.4932], ["O", 0.6297, 0.772, 0.4946], ["O", 0.2706, 0.1139, 0.7025], ["Si", 0.0639, 0.3926, 0.7188], ["O", 0.7592, 0.3291, 0.7955], ["O", 0.1868, 0.058, 0.926], ["Si", 0.3007, 0.9903, 0.7177], ["Si", 0.8276, 0.3613, 0.5104], ["O", 0.4318, 0.4227, 0.5343], ["Si", 0.5732, 0.5438, 0.7062], ["O", 0.0575, 0.4187, 0.7648], ["O", 0.6302, 0.4993, 0.6657], ["O", 0.2399, 0.362, 0.7943], ["O", 0.9133, 0.1449, 0.6662], ["O", 0.8619, 0.8805, 0.9796], ["O", 0.5838, 0.2205, 0.7167], ["Si", 0.7564, 0.4622, 0.6569], ["Si", 0.8937, 0.6383, 0.9243], ["O", 0.6921, 0.5199, 0.8172], ["Si", 0.9781, 0.2647, 0.5665], ["O", 0.5215, 0.7662, 0.8448], ["O", 0.2505, 0.236, 0.4941], ["O", 0.704, 0.1353, 0.8226], ["O", 0.1183, 0.1684, 0.6518], ["O", 0.8048, 0.5418, 0.9364], ["Si", 0.9313, 0.7992, 0.7149], ["Si", 0.3232, 0.3742, 0.9173], ["O", 0.0425, 0.2265, 0.9358], ["Si", 0.1031, 0.9048, 0.7754], ["O", 0.9669, 0.3837, 0.5881], ["O", 0.9712, 0.3713, 0.8944], ["O", 0.5592, 0.4374, 0.7351], ["O", 0.7039, 0.052, 0.6822], ["O", 0.3648, 0.9545, 0.9706], ["Si", 0.3979, 0.9626, 0.5217], ["Si", 0.6038, 0.4884, 0.8491], ["O", 0.6648, 0.9229, 0.8322], ["O", 0.3814, 0.4045, 0.4546], ["O", 0.0435, 0.984, 0.6262], ["O", 0.0709, 0.5092, 0.6962], ["O", 0.6113, 0.8749, 0.7051], ["Si", 0.9788, 0.4717, 0.8643], ["O", 0.5434, 0.111, 0.9485], ["O", 0.1472, 0.7964, 0.7995], ["Si", 0.4833, 0.2858, 0.8579], ["O", 0.9642, 0.1636, 0.5953], ["Si", 0.1523, 0.9592, 0.5094], ["Si", 0.0673, 0.6582, 0.5911], ["O", 0.875, 0.3791, 0.4662], ["O", 0.6861, 0.9313, 0.947], ["O", 0.2821, 0.3011, 0.5658]]}, "structure_after_r2scan": {"lattice_angstrom": [[12.219, 0.0, 0.0], [0.0, 12.219, 0.0], [0.0, 0.0, 34.374]], "sites_fractional": [["In", 0.9715, 0.9568, 0.4515], ["In", 0.2669, 0.2769, 0.4407], ["In", 0.9803, 0.4898, 0.4432], ["In", 0.1797, 0.7287, 0.4604], ["In", 0.5262, 0.0151, 0.4362], ["In", 0.757, 0.2575, 0.4313], ["In", 0.4901, 0.5163, 0.4289], ["In", 0.7359, 0.7752, 0.4523], ["As", 0.1216, 0.3818, 0.3991], ["As", 0.3697, 0.1235, 0.401], ["As", 0.114, 0.8616, 0.4027], ["As", 0.3553, 0.6535, 0.4017], ["As", 0.6207, 0.3776, 0.3925], ["As", 0.8895, 0.117, 0.4015], ["As", 0.6277, 0.8716, 0.3954], ["As", 0.8553, 0.6296, 0.4059], ["In", 0.0015, 0.2492, 0.3555], ["In", 0.2429, 0.9909, 0.3573], ["In", 0.9913, 0.7421, 0.3569], ["In", 0.2545, 0.5083, 0.3562], ["In", 0.494, 0.2429, 0.3537], ["In", 0.7562, 0.0054, 0.3553], ["In", 0.4944, 0.7474, 0.3542], ["In", 0.7534, 0.5047, 0.3542], ["As", 0.125, 0.125, 0.311], ["As", 0.375, 0.375, 0.311], ["As", 0.125, 0.625, 0.311], ["As", 0.375, 0.875, 0.311], ["As", 0.625, 0.125, 0.311], ["As", 0.875, 0.375, 0.311], ["As", 0.625, 0.625, 0.311], ["As", 0.875, 0.875, 0.311], ["In", 0.0, 0.0, 0.2666], ["In", 0.25, 0.25, 0.2666], ["In", 0.0, 0.5, 0.2666], ["In", 0.25, 0.75, 0.2666], ["In", 0.5, 0.0, 0.2666], ["In", 0.75, 0.25, 0.2666], ["In", 0.5, 0.5, 0.2666], ["In", 0.75, 0.75, 0.2666], ["As", 0.125, 0.375, 0.2222], ["As", 0.375, 0.125, 0.2222], ["As", 0.125, 0.875, 0.2222], ["As", 0.375, 0.625, 0.2222], ["As", 0.625, 0.375, 0.2222], ["As", 0.875, 0.125, 0.2222], ["As", 0.625, 0.875, 0.2222], ["As", 0.875, 0.625, 0.2222], ["In", 0.0, 0.25, 0.1777], ["In", 0.25, 0.0, 0.1777], ["In", 0.0, 0.75, 0.1777], ["In", 0.25, 0.5, 0.1777], ["In", 0.5, 0.25, 0.1777], ["In", 0.75, 0.0, 0.1777], ["In", 0.5, 0.75, 0.1777], ["In", 0.75, 0.5, 0.1777], ["As", 0.125, 0.125, 0.1333], ["As", 0.375, 0.375, 0.1333], ["As", 0.125, 0.625, 0.1333], ["As", 0.375, 0.875, 0.1333], ["As", 0.625, 0.125, 0.1333], ["As", 0.875, 0.375, 0.1333], ["As", 0.625, 0.625, 0.1333], ["As", 0.875, 0.875, 0.1333], ["In", 0.0105, 0.9897, 0.0906], ["In", 0.246, 0.2614, 0.0865], ["In", 0.0027, 0.4992, 0.0898], ["In", 0.2564, 0.7465, 0.0868], ["In", 0.502, 0.999, 0.0898], ["In", 0.7541, 0.2458, 0.0884], ["In", 0.5011, 0.4951, 0.0883], ["In", 0.7353, 0.7632, 0.0892], ["As", 0.1298, 0.3966, 0.0395], ["As", 0.3849, 0.1355, 0.0477], ["As", 0.127, 0.8703, 0.041], ["As", 0.3885, 0.6245, 0.0414], ["As", 0.6219, 0.3644, 0.0444], ["As", 0.8992, 0.1245, 0.0481], ["As", 0.6088, 0.875, 0.0417], ["As", 0.873, 0.6321, 0.0518], ["In", 0.0109, 0.2547, 0.0007], ["In", 0.2533, 0.0163, 0.0065], ["In", 0.9767, 0.7596, 0.0027], ["In", 0.2613, 0.5198, 0.992], ["In", 0.5367, 0.2022, 0.9976], ["In", 0.761, 0.0019, 0.0108], ["In", 0.5351, 0.6872, 0.9888], ["In", 0.7698, 0.4903, 0.0103], ["O", 0.942, 0.3081, 0.7105], ["O", 0.0968, 0.8312, 0.4976], ["O", 0.6653, 0.8682, 0.636], ["O", 0.8205, 0.4519, 0.5393], ["O", 0.4144, 0.9686, 0.7373], ["O", 0.0379, 0.9768, 0.8072], ["O", 0.4085, 0.8226, 0.5344], ["O", 0.3716, 0.6298, 0.8887], ["Si", 0.514, 0.1099, 0.5699], ["O", 0.4193, 0.3211, 0.8233], ["O", 0.2636, 0.9663, 0.5031], ["O", 0.7637, 0.4672, 0.6135], ["O", 0.882, 0.451, 0.8294], ["Si", 0.7572, 0.8058, 0.9553], ["Si", 0.3972, 0.3324, 0.5734], ["O", 0.6334, 0.5028, 0.8921], ["O", 0.2238, 0.8576, 0.6159], ["O", 0.1951, 0.9341, 0.752], ["O", 0.263, 0.0264, 0.8599], ["O", 0.06, 0.0415, 0.4919], ["O", 0.4382, 0.749, 0.9471], ["O", 0.8561, 0.9798, 0.852], ["O", 0.619, 0.0237, 0.7537], ["Si", 0.7802, 0.5821, 0.7275], ["Si", 0.7265, 0.2405, 0.8351], ["O", 0.5957, 0.525, 0.9698], ["O", 0.4435, 0.957, 0.8267], ["O", 0.7786, 0.1756, 0.7275], ["O", 0.6713, 0.0419, 0.8927], ["Si", 0.7738, 0.259, 0.9627], ["O", 0.9907, 0.8532, 0.7472], ["Si", 0.1933, 0.2997, 0.53], ["Si", 0.1601, 0.5584, 0.5155], ["O", 0.4064, 0.0437, 0.5542], ["Si", 0.565, 0.9069, 0.608], ["Si", 0.5366, 0.8621, 0.8237], ["O", 0.2139, 0.6103, 0.944], ["Si", 0.5379, 0.9203, 0.7432], ["Si", 0.6647, 0.1101, 0.7214], ["Si", 0.0896, 0.6122, 0.6825], ["O", 0.8122, 0.5344, 0.6847], ["O", 0.844, 0.1871, 0.9326], ["Si", 0.7877, 0.4371, 0.7984], ["Si", 0.9973, 0.095, 0.6379], ["O", 0.4532, 0.338, 0.6802], ["O", 0.4406, 0.588, 0.7055], ["O", 0.439, 0.3328, 0.9003], ["Si", 0.1976, 0.9588, 0.8931], ["O", 0.2968, 0.8908, 0.6838], ["Si", 0.4261, 0.6509, 0.8472], ["O", 0.7108, 0.1712, 0.9905], ["O", 0.4945, 0.95, 0.4943], ["O", 0.9305, 0.5834, 0.5882], ["Si", 0.1996, 0.6695, 0.819], ["Si", 0.1008, 0.8885, 0.6009], ["O", 0.1515, 0.292, 0.7132], ["O", 0.3859, 0.2804, 0.7493], ["O", 0.2577, 0.4523, 0.8953], ["O", 0.0021, 0.7109, 0.6908], ["O", 0.498, 0.2587, 0.4925], ["O", 0.5938, 0.863, 0.564], ["O", 0.0804, 0.2544, 0.5467], ["Si", 0.6699, 0.4753, 0.936], ["O", 0.9379, 0.5696, 0.8879], ["O", 0.3274, 0.1397, 0.8023], ["Si", 0.5399, 0.8335, 0.5219], ["Si", 0.3245, 0.6052, 0.6818], ["O", 0.6083, 0.1205, 0.5364], ["O", 0.3324, 0.6838, 0.8157], ["O", 0.1007, 0.6047, 0.6355], ["Si", 0.9306, 0.224, 0.8975], ["O", 0.2088, 0.6426, 0.7023], ["O", 0.5379, 0.8323, 0.778], ["O", 0.6411, 0.1292, 0.4586], ["O", 0.1751, 0.4268, 0.517], ["O", 0.8736, 0.2446, 0.5359], ["O", 0.8156, 0.4852, 0.7569], ["O", 0.6057, 0.3198, 0.8522], ["O", 0.457, 0.1419, 0.863], ["O", 0.7004, 0.7174, 0.9831], ["O", 0.8558, 0.3397, 0.9877], ["Si", 0.8665, 0.469, 0.5839], ["Si", 0.3343, 0.2699, 0.792], ["O", 0.0357, 0.774, 0.5944], ["O", 0.4835, 0.929, 0.9092], ["O", 0.2758, 0.265, 0.6536], ["Si", 0.612, 0.1955, 0.4981], ["O", 0.4875, 0.534, 0.837], ["O", 0.063, 0.5864, 0.4828], ["O", 0.9718, 0.6467, 0.9591], ["O", 0.5596, 0.477, 0.4816], ["O", 0.0817, 0.4384, 0.8437], ["O", 0.564, 0.0405, 0.6056], ["O", 0.1733, 0.6421, 0.8649], ["Si", 0.3521, 0.3724, 0.6535], ["Si", 0.6993, 0.9007, 0.6802], ["O", 0.346, 0.7001, 0.6498], ["O", 0.3995, 0.406, 0.6118], ["O", 0.2755, 0.8598, 0.9078], ["O", 0.8219, 0.8548, 0.6931], ["Si", 0.1328, 0.4366, 0.8006], ["O", 0.073, 0.9318, 0.8782], ["Si", 0.9891, 0.0062, 0.851], ["O", 0.2922, 0.4824, 0.6681], ["O", 0.6493, 0.605, 0.7295], ["O", 0.9944, 0.1314, 0.8687], ["Si", 0.8474, 0.2335, 0.6923], ["Si", 0.5877, 0.9968, 0.9261], ["O", 0.8111, 0.7369, 0.9186], ["O", 0.4447, 0.8718, 0.6244], ["O", 0.684, 0.3424, 0.9421], ["O", 0.8446, 0.6912, 0.74], ["O", 0.127, 0.6003, 0.559], ["O", 0.8359, 0.8888, 0.4725], ["Si", 0.4672, 0.3902, 0.4936], ["O", 0.2493, 0.2446, 0.9177], ["Si", 0.3884, 0.8652, 0.9357], ["O", 0.1184, 0.9561, 0.5611], ["O", 0.7671, 0.32, 0.6693], ["O", 0.1726, 0.5616, 0.7927], ["O", 0.4803, 0.2318, 0.5818], ["Si", 0.492, 0.3064, 0.7229], ["O", 0.8194, 0.2431, 0.8659], ["O", 0.341, 0.3913, 0.965], ["O", 0.7048, 0.2919, 0.4979], ["Si", 0.1986, 0.1987, 0.6837], ["Si", 0.3728, 0.0629, 0.8378], ["Si", 0.3287, 0.8311, 0.6431], ["Si", 0.7249, 0.0087, 0.8515], ["Si", 0.249, 0.5869, 0.8999], ["Si", 0.1615, 0.1691, 0.9405], ["O", 0.1713, 0.1652, 0.9878], ["O", 0.2616, 0.6265, 0.4978], ["O", 0.61, 0.7594, 0.4941], ["O", 0.2587, 0.0983, 0.7067], ["Si", 0.0501, 0.3758, 0.7213], ["O", 0.7507, 0.3096, 0.7963], ["O", 0.1805, 0.0419, 0.9295], ["Si", 0.2891, 0.9733, 0.7205], ["Si", 0.822, 0.3447, 0.5115], ["O", 0.4301, 0.411, 0.5379], ["Si", 0.5579, 0.5255, 0.7099], ["O", 0.0459, 0.4034, 0.7673], ["O", 0.6132, 0.4828, 0.669], ["O", 0.2259, 0.342, 0.7974], ["O", 0.8978, 0.1325, 0.6667], ["O", 0.8549, 0.8703, 0.9799], ["O", 0.5708, 0.2025, 0.7188], ["Si", 0.7391, 0.448, 0.659], ["Si", 0.8826, 0.6233, 0.9265], ["O", 0.6832, 0.5017, 0.8161], ["Si", 0.9678, 0.2513, 0.569], ["O", 0.5128, 0.7509, 0.8477], ["O", 0.2371, 0.2276, 0.4949], ["O", 0.6941, 0.117, 0.8246], ["O", 0.1048, 0.1486, 0.6566], ["O", 0.7942, 0.5277, 0.9432], ["Si", 0.9161, 0.7823, 0.7169], ["Si", 0.3187, 0.3588, 0.9208], ["O", 0.0369, 0.2126, 0.9355], ["Si", 0.0912, 0.885, 0.7772], ["O", 0.9461, 0.3649, 0.5933], ["O", 0.9577, 0.3564, 0.8959], ["O", 0.5494, 0.4183, 0.7387], ["O", 0.6888, 0.0338, 0.6834], ["O", 0.361, 0.9356, 0.9736], ["Si", 0.3796, 0.95, 0.5226], ["Si", 0.5977, 0.4724, 0.8489], ["O", 0.6577, 0.9048, 0.8353], ["O", 0.3765, 0.4013, 0.4583], ["O", 0.0279, 0.9659, 0.6307], ["O", 0.0538, 0.492, 0.6985], ["O", 0.5971, 0.8573, 0.7071], ["Si", 0.9656, 0.4553, 0.8654], ["O", 0.542, 0.0933, 0.9524], ["O", 0.1356, 0.7772, 0.8017], ["Si", 0.4753, 0.2714, 0.8614], ["O", 0.9635, 0.1462, 0.5965], ["Si", 0.1308, 0.9503, 0.5139], ["Si", 0.0495, 0.6418, 0.5938], ["O", 0.8745, 0.3691, 0.4688], ["O", 0.6718, 0.9077, 0.9477], ["O", 0.2755, 0.2884, 0.5667]]}, "definitions": "The barrier for holes is the channel's valence edge less the insulator's, and that for electrons is the insulator's conduction edge less the channel's. By our own rule, the glass's valence edge passes over one filled level for every 20 anions, which in oxides usually puts it 0.2 to 0.7 eV under the highest, and with nitrogen can put it further. Its conduction edge passes over up to as many empty levels that are spread over fewer than ten atoms.", "run_times": ["r²SCAN and HSE06 on the channel's crystal in our DFT code (8 atoms): 52 s on 16 vCPUs (AMD EPYC).", "melt, quench and vibrations of the glass with PET-MAD, 6 runs (117 atoms): 2,438 to 2,602 s each on 4 vCPUs (AMD EPYC).", "r²SCAN relaxation of the glass in our DFT code, 6 runs (117 atoms): 114 to 294 s each on 16 vCPUs (AMD EPYC, Intel Xeon).", "levels of the glass in our DFT code, once with HSE06 and twice with dielectric-dependent PBE0, 6 runs (117 atoms): 205 to 374 s each on 16 vCPUs (AMD EPYC, Intel Xeon).", "melt and quench of the insulator on the channel with PET-MAD, 10 runs (271 atoms): 592 to 1,949 s each on 16 vCPUs (AMD EPYC, Intel Xeon).", "r²SCAN relaxation of the stack in our DFT code, 10 runs (271 atoms): 234 to 738 s each on 16 vCPUs (AMD EPYC, Intel Xeon)."]}